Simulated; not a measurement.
{"material": "amorphous SiO₂/largely crystalline HfO₂ with an oxide layer of 50% Tb and 50% W", "family": "dipole layers between amorphous silica and largely crystalline hafnia", "design": {"dopant": "W", "codopant": "Tb", "share": 50}, "added_cations_1e14_per_cm2": {"Tb": 3.63, "W": 3.63}, "method": "Learned potentials made this structure. NEP89 quenched the two films, and PET-MAD relaxed them, and then, with every mass set to 25 u, melted the middle of the stack at 5000 K, held it at 3200 K for 4.5 ps, cooled it to 1400 K in 9 ps and then to 100 K, and relaxed it. r²SCAN in our DFT code at 500 eV (PAW, Γ point, dipole correction) then relaxed it for up to 12 steps, towards 0.12 eV/Å. Atoms tagged 0 stayed where the potentials put them, and those tagged 2 moved as one body. The undoped stacks' and crystalline oxides' values were calculated beforehand in our DFT code, with the same PAW files. A threshold shift is the vacuum step of a blank, which is the same stack with a layer of HfO₂, less this stack's. The learned potential is poor for open 4f shells, so it melted Y in place of Tb, and only the DFT relaxation tells the two apart. There Tb is trivalent, with its 4f electrons held in the core, so their levels are left out of the gap.", "check_against_measurements": "This method missed its check: for six elements, differences between mean shifts were 0.32 V off, where 0.25 was allowed and predicting no change gives 0.44. That supports a large change's direction, and not its size. The other quantities are unchecked. No measured shift was compared for Tb. No measured shift was compared for W.", "limits": "There is no silicon channel, gate metal or fixed charge, and the layer was put at the interface by hand. The potentials have no explicit long-range electrostatics. PET-MAD's energies favour large dipoles more than r²SCAN's do, so it probably exaggerates differences between layers. The slab's free faces can set its gap. The melt's height is fixed by an assumed volume for each oxide, which the added thickness mostly repeats.", "note": "This is one small glass. Its step scatters from glass to glass by 0.6 to 1.2 V, depending on the layer, so only the mean of many is a prediction. A state's shares are as our DFT code divides it among the atoms, and another division would give other shares.", "caution": "Some of these results are doubtful; see the notes after them.", "zero_of_the_shifts": "The blank only adds HfO₂ to HfO₂, which should shift nothing, yet its vacuum step lies 0.26 ± 0.05 V from that of the stack with no layer, for an unknown cause. So the zero of these shifts is unsure by about that much, and those from the blank were mostly more negative than the measured ones. This layer's mean shift is negative from the blank and positive from the stack with no layer, so the calculation doesn't show which way it moves a threshold.", "threshold_shift_of_all_cells_V": {"mean": -0.208, "standard_error": 0.063, "cells": 125, "mean_from_the_stack_with_no_layer": 0.048}, "r2SCAN": {"vacuum_step_hafnia_less_silica_eV": -1.544, "slab_gap_eV": 3.446, "highest_filled_state_shares": {"O": 0.95, "Si": 0.0, "Hf": 0.05, "Tb": 0.0, "W": 0.0}, "lowest_empty_state_shares": {"O": 0.39, "Si": 0.0, "Hf": 0.03, "Tb": 0.04, "W": 0.55}, "threshold_shift_V": 0.13, "largest_force_left_eV_per_angstrom": 0.106, "dopants": {"Tb": {"effective_coordination_number": 5.52, "oxygen_bond_angstrom": 2.27, "share_of_its_oxygens_on_Si": 0.22, "share_of_its_oxygens_on_Hf": 0.33}, "W": {"effective_coordination_number": 4.24, "oxygen_bond_angstrom": 1.807, "share_of_its_oxygens_on_Si": 0.06, "share_of_its_oxygens_on_Hf": 0.44}}, "Si_O_Si_bridges": 45, "oxygens_on_one_Si": 6, "O_O_bonds": 0}, "structure_from_the_learned_potentials": {"cell_angstrom": [10.5, 10.5, 30.0], "elements": "O O O O O Si Si O Si Si Si O Si Si O O O Si O Si Si O O Si Si Si O O O O O Si O O O O O O O O Si O O O Si O O O O O O O O Si O O O Si Si O Si Si Si O Si O Si O O O O O Hf O O O Hf O Hf O O O O O O O Hf O O O Hf Hf O O O O Hf O O O O O O Hf Hf O Hf O Hf O O Hf O O Hf Hf O O Hf O Hf O Hf O Hf O Hf O O Hf O Hf O O Hf O O O O O O O Hf Hf Tb Tb O O O O O O O Tb O W Tb O O O O W O O O W O W O O", "tags": "10101100000011110010110100110001001100111010000101011100101101001011011021122222121211221221222121211111111222211122211221121112221212122121121111111111111111111111111111", "positions_angstrom": [[9.429, 7.731, 10.488], [6.463, 9.793, 5.28], [8.438, 6.066, 12.212], [7.145, 3.904, 5.661], [6.003, 5.35, 12.782], [9.162, 0.989, 8.978], [5.062, 9.721, 6.118], [4.737, 3.018, 6.204], [2.286, 0.317, 6.197], [1.471, 7.931, 7.466], [6.609, 5.971, 8.553], [3.157, 4.156, 7.934], [2.216, 6.265, 11.467], [9.619, 6.236, 11.115], [1.361, 8.281, 9.042], [2.813, 5.89, 12.912], [5.326, 6.929, 8.178], [5.747, 4.28, 6.395], [2.849, 7.676, 10.954], [3.699, 2.698, 7.393], [9.904, 9.181, 11.038], [4.424, 1.525, 11.259], [3.79, 0.089, 5.561], [4.906, 0.487, 12.426], [8.681, 3.822, 6.228], [6.807, 9.943, 8.547], [9.498, 10.252, 9.944], [4.45, 9.496, 11.826], [4.597, 8.189, 6.008], [6.177, 4.528, 7.946], [0.676, 4.201, 8.572], [3.568, 1.433, 9.873], [8.748, 3.639, 7.848], [8.982, 10.395, 5.34], [0.605, 6.249, 11.72], [6.722, 5.884, 10.155], [1.889, 9.407, 6.909], [8.011, 6.479, 7.832], [9.625, 2.329, 9.778], [7.541, 0.882, 8.821], [2.163, 4.03, 9.227], [4.516, 2.015, 8.612], [4.541, 0.839, 13.915], [9.978, 0.842, 7.557], [9.97, 1.032, 5.941], [5.452, 10.163, 7.657], [8.366, 7.775, 5.518], [2.348, 2.538, 9.898], [2.732, 6.909, 7.214], [0.976, 9.387, 11.343], [0.962, 0.732, 5.333], [1.917, 7.046, 15.312], [2.937, 10.38, 9.783], [2.999, 6.166, 14.486], [9.45, 2.54, 5.581], [2.49, 1.681, 7.071], [6.498, 7.75, 11.986], [7.912, 9.303, 5.859], [6.003, 9.142, 11.435], [6.435, 9.165, 9.882], [9.066, 6.73, 6.572], [6.852, 6.179, 11.746], [4.341, 6.862, 6.869], [4.889, 5.607, 5.964], [2.158, 9.002, 10.275], [9.337, 5.275, 5.891], [9.716, 3.803, 9.114], [6.527, 10.492, 12.257], [0.046, 7.358, 6.902], [2.512, 5.143, 10.337], [9.355, 5.008, 10.106], [7.828, 9.237, 7.492], [9.602, 9.422, 23.18], [7.346, 10.303, 18.695], [9.635, 7.227, 18.869], [0.214, 0.672, 22.901], [6.933, 7.671, 24.271], [5.782, 2.422, 24.71], [4.342, 2.42, 23.191], [2.974, 9.413, 24.653], [9.4, 9.431, 20.998], [0.529, 5.922, 24.716], [1.768, 6.161, 20.53], [5.782, 5.925, 24.71], [10.306, 10.131, 17.309], [1.238, 3.683, 19.918], [6.934, 4.172, 24.276], [2.972, 5.916, 24.664], [4.173, 9.44, 21.059], [0.215, 4.17, 22.904], [9.599, 2.422, 23.183], [3.084, 7.655, 20.59], [2.936, 0.67, 22.705], [5.462, 4.17, 22.895], [2.973, 2.412, 24.669], [5.366, 6.117, 17.117], [9.6, 5.922, 23.179], [1.209, 5.368, 17.735], [0.53, 2.419, 24.72], [9.579, 2.565, 13.88], [3.847, 2.47, 20.963], [6.437, 1.678, 17.137], [10.121, 5.025, 15.23], [5.301, 2.574, 18.656], [0.145, 5.646, 19.524], [6.752, 2.233, 20.243], [8.202, 0.763, 17.219], [5.463, 7.668, 22.885], [4.345, 5.918, 23.19], [2.939, 7.658, 22.705], [8.221, 2.426, 24.648], [8.288, 7.724, 20.468], [4.038, 2.493, 17.009], [4.202, 5.95, 21.102], [1.682, 7.667, 24.29], [1.68, 4.167, 24.296], [8.19, 4.172, 22.691], [3.869, 4.161, 18.817], [2.683, 3.999, 17.049], [8.189, 0.676, 22.691], [6.93, 0.672, 24.274], [9.434, 5.951, 21.134], [3.051, 0.598, 20.536], [8.221, 9.422, 24.641], [2.99, 4.356, 20.617], [1.568, 1.046, 19.133], [8.149, 0.53, 20.548], [2.937, 4.16, 22.712], [0.531, 9.42, 24.718], [4.346, 9.418, 23.182], [6.662, 4.121, 18.509], [1.682, 0.668, 24.292], [9.249, 1.214, 18.928], [0.218, 7.672, 22.896], [7.935, 3.873, 20.515], [5.782, 9.422, 24.704], [8.222, 5.926, 24.643], [1.917, 9.324, 19.906], [8.192, 7.67, 22.689], [6.851, 9.264, 20.805], [7.174, 5.84, 20.117], [5.46, 0.672, 22.889], [0.144, 2.591, 18.604], [5.598, 9.321, 19.162], [4.686, 0.711, 16.038], [6.248, 5.895, 14.81], [9.909, 8.446, 15.015], [7.32, 7.884, 14.523], [6.956, 7.742, 18.708], [9.115, 9.409, 12.486], [2.669, 10.218, 16.866], [4.176, 7.82, 18.951], [8.082, 0.01, 15.257], [0.047, 6.81, 16.504], [4.371, 7.019, 14.775], [9.108, 3.554, 15.191], [3.694, 7.878, 16.773], [8.074, 6.002, 16.886], [9.242, 2.389, 21.128], [1.56, 8.072, 17.76], [7.397, 3.989, 14.974], [1.383, 9.861, 18.056], [1.247, 2.714, 16.984], [4.532, 0.65, 19.141], [5.246, 9.355, 17.03], [6.83, 5.962, 18.147], [9.17, 2.546, 16.757], [8.528, 9.115, 14.213], [9.316, 4.141, 19.052], [3.204, 4.759, 15.3]]}, "structure_after_r2SCAN": {"cell_angstrom": [10.5, 10.5, 30.0], "elements": "O O O O O Si Si O Si Si Si O Si Si O O O Si O Si Si O O Si Si Si O O O O O Si O O O O O O O O Si O O O Si O O O O O O O O Si O O O Si Si O Si Si Si O Si O Si O O O O O Hf O O O Hf O Hf O O O O O O O Hf O O O Hf Hf O O O O Hf O O O O O O Hf Hf O Hf O Hf O O Hf O O Hf Hf O O Hf O Hf O Hf O Hf O Hf O O Hf O Hf O O Hf O O O O O O O Hf Hf Tb Tb O O O O O O O Tb O W Tb O O O O W O O O W O W O O", "tags": "10101100000011110010110100110001001100111010000101011100101101001011011021122222121211221221222121211111111222211122211221121112221212122121121111111111111111111111111111", "positions_angstrom": [[9.506, 7.714, 10.464], [6.463, 9.793, 5.28], [8.506, 6.098, 12.218], [7.145, 3.904, 5.661], [6.094, 5.324, 12.756], [9.166, 0.987, 8.975], [5.062, 9.721, 6.118], [4.737, 3.018, 6.204], [2.286, 0.317, 6.197], [1.471, 7.931, 7.466], [6.609, 5.971, 8.553], [3.157, 4.156, 7.934], [2.291, 6.287, 11.442], [9.694, 6.233, 11.121], [1.374, 8.29, 9.038], [2.986, 5.941, 12.845], [5.326, 6.929, 8.178], [5.747, 4.28, 6.395], [2.91, 7.7, 10.913], [3.699, 2.698, 7.393], [9.965, 9.174, 10.988], [4.464, 1.544, 11.235], [3.79, 0.089, 5.561], [5.023, 0.537, 12.389], [8.681, 3.822, 6.228], [6.807, 9.943, 8.547], [9.534, 10.229, 9.895], [4.523, 9.525, 11.872], [4.597, 8.189, 6.008], [6.177, 4.528, 7.946], [0.676, 4.201, 8.572], [3.583, 1.448, 9.876], [8.748, 3.639, 7.848], [8.982, 10.395, 5.34], [0.681, 6.256, 11.738], [6.766, 5.9, 10.147], [1.889, 9.407, 6.909], [8.011, 6.479, 7.832], [9.626, 2.323, 9.78], [7.543, 0.877, 8.837], [2.165, 4.034, 9.223], [4.516, 2.015, 8.612], [4.749, 0.948, 13.879], [9.978, 0.842, 7.557], [9.97, 1.032, 5.941], [5.452, 10.163, 7.657], [8.366, 7.775, 5.518], [2.36, 2.549, 9.904], [2.732, 6.909, 7.214], [1.025, 9.4, 11.323], [0.962, 0.732, 5.333], [2.247, 7.134, 15.231], [2.974, 10.391, 9.772], [3.311, 6.251, 14.39], [9.45, 2.54, 5.581], [2.49, 1.681, 7.071], [6.564, 7.762, 12.001], [7.912, 9.303, 5.859], [6.06, 9.149, 11.433], [6.438, 9.13, 9.863], [9.066, 6.73, 6.572], [6.915, 6.19, 11.731], [4.341, 6.862, 6.869], [4.889, 5.607, 5.964], [2.198, 9.016, 10.251], [9.337, 5.275, 5.891], [9.719, 3.796, 9.117], [6.624, 10.536, 12.151], [0.046, 7.358, 6.902], [2.537, 5.163, 10.305], [9.393, 4.997, 10.131], [7.828, 9.237, 7.492], [10.039, 9.54, 23.066], [7.775, 10.354, 18.587], [10.03, 7.323, 18.726], [0.652, 0.79, 22.787], [7.371, 7.79, 24.157], [6.219, 2.54, 24.596], [4.78, 2.538, 23.077], [3.411, 9.532, 24.539], [9.83, 9.54, 20.876], [0.967, 6.041, 24.602], [2.185, 6.282, 20.411], [6.22, 6.044, 24.596], [10.688, 10.264, 17.189], [1.635, 3.812, 19.815], [7.371, 4.291, 24.162], [3.41, 6.035, 24.55], [4.592, 9.547, 20.951], [0.653, 4.289, 22.79], [10.036, 2.541, 23.069], [3.505, 7.764, 20.485], [3.374, 0.789, 22.591], [5.9, 4.288, 22.78], [3.411, 2.531, 24.555], [5.713, 6.184, 17.036], [10.038, 6.041, 23.065], [1.618, 5.5, 17.627], [0.968, 2.538, 24.606], [10.015, 2.642, 13.756], [4.283, 2.586, 20.802], [6.818, 1.8, 17.125], [10.476, 5.122, 15.111], [5.653, 2.69, 18.629], [0.553, 5.754, 19.414], [7.162, 2.311, 20.187], [8.571, 0.881, 17.128], [5.901, 7.787, 22.771], [4.782, 6.036, 23.076], [3.377, 7.776, 22.591], [8.658, 2.544, 24.534], [8.714, 7.834, 20.344], [4.414, 2.607, 16.979], [4.621, 6.064, 20.992], [2.119, 7.786, 24.176], [2.118, 4.285, 24.182], [8.627, 4.29, 22.577], [4.259, 4.324, 18.724], [3.07, 4.116, 16.968], [8.627, 0.794, 22.577], [7.368, 0.791, 24.16], [9.877, 6.096, 21.023], [3.458, 0.695, 20.424], [8.658, 9.541, 24.527], [3.388, 4.487, 20.51], [1.929, 1.14, 19.058], [8.552, 0.625, 20.439], [3.375, 4.278, 22.598], [0.968, 9.538, 24.603], [4.784, 9.537, 23.068], [7.028, 4.218, 18.493], [2.12, 0.786, 24.178], [9.61, 1.342, 18.824], [0.655, 7.791, 22.782], [8.345, 3.967, 20.414], [6.22, 9.54, 24.59], [8.659, 6.044, 24.529], [2.354, 9.431, 19.792], [8.629, 7.788, 22.574], [7.267, 9.364, 20.705], [7.603, 5.95, 20.034], [5.898, 0.79, 22.775], [0.532, 2.695, 18.528], [6.004, 9.411, 19.047], [5.068, 0.826, 15.985], [6.547, 5.884, 14.757], [10.203, 8.563, 14.928], [7.593, 7.905, 14.529], [7.36, 7.822, 18.596], [9.177, 9.422, 12.427], [3.054, 10.333, 16.778], [4.597, 7.901, 18.848], [8.291, 0.084, 15.194], [0.382, 6.904, 16.408], [4.687, 7.103, 14.658], [9.5, 3.624, 15.058], [4.058, 7.97, 16.669], [8.402, 6.031, 16.786], [9.685, 2.51, 21.006], [1.926, 8.188, 17.67], [7.779, 4.004, 14.814], [1.758, 9.97, 17.954], [1.628, 2.841, 16.912], [4.926, 0.729, 19.026], [5.646, 9.44, 16.94], [7.185, 6.049, 18.07], [9.563, 2.632, 16.626], [8.756, 9.165, 14.192], [9.71, 4.259, 18.938], [3.578, 4.853, 15.208]]}, "notes_on_the_results": {"known_limit": "Where our DFT code holds a lanthanide's 4f shell in the core, it uses pslibrary's PAW files with an added f projector. That projector was set by agreement with VASP, so a repeat in VASP isn't wholly independent. "}, "run_times": ["melt and quench of 2 cells with the learned potential PET-MAD, 64 runs (170 atoms): 2,822 to 5,839 s each on 4 vCPUs (AMD EPYC, Intel Xeon).", "r²SCAN relaxation in our DFT code, 128 runs (170 atoms): 163 to 1,241 s each on 16 vCPUs (AMD EPYC, Intel Xeon).", "HSE06 single point in our DFT code, 3 runs (170 atoms): 606 to 1,069 s each on 16 vCPUs (AMD EPYC, Intel Xeon)."]}